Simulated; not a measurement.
{"formula": "Ca2Ag2IrO6", "space_group": "C2/m", "property": "altermagnetism and spin splitting", "method": {"name": "r²SCAN", "program": "dft", "known_error": "Its classing of a given order agreed with a second analysis for all 137 antiferromagnets in our tests, so it is as sure as the calculated order and structure."}, "notes": ["These values belong to the calculated collinear order, which may well not be the real one, and another order would have others.", "The values leave out spin–orbit coupling.", "The remaining notes are on the crystal's structure and ground state.", "The magnetic orders were compared without spin–orbit coupling, which is strong on Ir, and can change which is lowest.", "r²SCAN can choose the wrong magnetic order, or give one to a crystal that really has none."], "caution": "The crystal's structure or ground state is in some doubt; see the notes after the results.", "values": {"is_altermagnet": false, "largest_spin_moment_within_a_sphere_μB": 1.1}, "structure": {"cell": {"a": 5.746, "b": 10.022, "c": 6.212, "beta": 95.69}, "sites": [["Ag", "4g", 0, 0.1476, 0], ["Ca", "4h", 0, 0.3352, 0.5], ["Ir", "2c", 0, 0, 0.5], ["O", "4i", 0.2952, 0, 0.6652], ["O", "8j", 0.121, 0.1441, 0.3259]], "relaxed_in": "r²SCAN", "starting_structure": "a calculated one from the Alexandria database"}, "ground_state": {"method": "r²SCAN", "program": "dft", "energy_above_hull_meV_per_atom": 70, "magnetic_order": "antiferromagnetic"}, "notes_on_the_results": {"notes": ["In the calculated order, spins are parallel out to 5.75 Å, and opposed in all of the Ir–Ir pairs at 5.78 Å and in all at 6.21 Å. The real crystal's pattern can be another.", "It isn't an altermagnet, since a translation takes one spin's atoms to the other's, which makes the two spins' bands the same at every k-point. None of the orders that were searched is one.", "The remaining notes are on the crystal's structure and ground state.", "Without a U, the gap in r²SCAN of a compound with moments on an open d shell can be several times too narrow."]}}